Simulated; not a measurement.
{"formula": "C21H12OS2", "space_group": "P2/c", "property": "refractive index and optical absorption", "method": {"name": "r²SCAN+rVV10 by independent particles, moved to HSE06's gap, without excitons, local fields, phonons or spin–orbit coupling", "program": "dft", "known_error": "In our tests on three crystals of molecules or rare-gas atoms the refractive index was 6 to 9% too high, partly because their relaxed cells are denser than the measured ones."}, "notes": ["Local fields, which are strong in a molecule or a molecular ion, would lower the index most along its bonds, and can halve the birefringence, though they hardly changed a carbonate's.", "The onsets rest on HSE06's gap, which is too narrow in such crystals, and leave out excitons, which lower a real edge and so take back much of that error, or reverse it. In our two tests, that gap lay 0.3 and 0.4 eV above the measured edge of absorption.", "Coordinates of k are in the reciprocal axes of the conventional cell."], "caution": "Some of these results are doubtful; see the notes after them.", "values": {"refractive_index_at_long_wavelengths": 2.1, "electronic_permittivity": 4.57, "refractive_index_at_589_nm": 2.15, "refractive_index_at_589_nm_by_polarisation": {"at 16° from c": 1.65, "along b": 2.21, "at 15° from a": 2.6}, "birefringence_at_long_wavelengths": 0.962, "birefringence_at_589_nm": 0.95, "abbe_number": null, "onset_of_direct_absorption_at_1_per_μm_eV": 1.54, "onset_above_band_gap_eV": 0.09, "onset_of_direct_absorption_at_10_per_μm_eV": 3.08, "direct_absorption_at_589_nm_per_μm": 7.2, "efficiency_of_an_ideal_solar_cell_0.5_μm_thick_by_direct_absorption_percent": 25.2}, "structure": {"cell": {"a": 16.841, "b": 6.348, "c": 6.853, "beta": 91.31}, "sites": [["C", "2e", 0, 0.1642, 0.25], ["C", "4g", 0.0419, 0.1861, 0.727], ["C", "4g", 0.068, 0.0216, 0.2136], ["C", "4g", 0.1486, 0.0421, 0.172], ["C", "4g", 0.1845, 0.1523, 0.6502], ["C", "4g", 0.2661, 0.1998, 0.6012], ["C", "4g", 0.2865, 0.3917, 0.5134], ["C", "4g", 0.3267, 0.0531, 0.6404], ["C", "4g", 0.3646, 0.436, 0.4673], ["C", "4g", 0.4045, 0.0978, 0.5935], ["C", "4g", 0.4241, 0.2889, 0.507], ["H", "4g", 0.1791, 0.1905, 0.1538], ["H", "4g", 0.2405, 0.506, 0.4775], ["H", "4g", 0.3129, 0.0951, 0.2106], ["H", "4g", 0.3785, 0.4151, 0.8983], ["H", "4g", 0.4504, -0.0175, 0.6261], ["H", "4g", 0.4851, 0.323, 0.4709], ["O", "2e", 0, 0.3561, 0.25], ["S", "4g", 0.1173, 0.3568, 0.6861]], "relaxed_in": "r²SCAN+rVV10", "starting_structure": "a measured one from the Crystallography Open Database"}, "ground_state": {"method": "r²SCAN+rVV10", "program": "dft", "energy_above_hull_meV_per_atom": 214, "magnetic_order": "none"}, "notes_on_the_results": {"notes": ["Every transition is moved up by 0.59 eV, which makes the least direct gap 1.52 eV, as in HSE06. The band gap in HSE06 is 1.45 eV, and without phonons nothing is absorbed between the two.", "The transition across r²SCAN+rVV10's least direct gap, at the zone-boundary point k = (0.5, 0.5, 0), is weak: its Kane energy 2|p|²/m is 0.13 eV, as a mean over polarisations. The first transition at that point whose mean Kane energy is 1 eV or more lies 1.56 eV higher.", "Some polarisation reaches 1 per μm at 1.52 eV, but from 2.62 to 2.92 eV none does, and only at 3.14 eV do they all. The first polarisation lies at 7° from a and the last at 20° from c, 78° apart. In between, the strongest absorption falls back to 0.00 per μm, at 2.74 eV.", "Up to 9 eV, the mean ε₂, smoothed by 0.1 eV, has peaks of 1.4 at 2.1 eV, 8.9 at 3.2 eV, 3.9 at 6.0 eV and 2.6 at 6.6 eV.", "Light of 589 nm lies above the direct gap, so the index there is the real part of a complex one, which we haven't tested and which can change fast with the wavelength. The mean index doesn't rise from 656 nm to 486, where it is 2.28 and 2.19, so it has no Abbe number.", "The mean indices, the absorption, its onsets and the efficiency are from n and k averaged over the three principal polarisations, whose permittivities are the eigenvalues of the complex tensor. The electronic permittivity is the mean of those eigenvalues in the static limit, and so needn't be the mean index squared. At 589 nm the three polarisations have indices of 1.65, 2.21 and 2.60, and coefficients 4πk/λ of 0.14, 0.42 and 21 per μm. The onsets that are given for single polarisations are for linear ones, which needn't be these. Where the polarisations differ much, a real film or powder can be far from their mean, depending on its grains' size and orientation.", "Sunlight (AM1.5G) offers 30.7 mA/cm² above the band gap of 1.45 eV, of which a film 500 nm thick on a mirror, with no reflection at its front, absorbs 23.8 by direct transitions. With only the radiative loss of a perfect absorber with that gap, a film's efficiency would be 25.2%.", "A weaker band lies below the main absorption, and the onset at 1 per μm may be either's.", "The remaining notes are on the crystal's structure and ground state.", "Its volume ends 7% smaller than in the measured structure from which it began. The calculation leaves out thermal and zero-point expansion.", "In our tests on crystals of molecules, so narrow a gap in r²SCAN+rVV10 was typically 25 to 40% narrower than HSE06's, which may itself be too narrow."]}, "run_times": {"this_property": ["HSE06 single point with band energies (72 atoms, 18 k-points, bands at 6 k-points): 79 s on 32 vCPUs (Intel Xeon).", "r²SCAN+rVV10 single point with independent-particle optics (72 atoms, 50 k-points, 290 bands, k·p interpolation between the k-points): 78 s on 16 vCPUs (AMD EPYC).", "r²SCAN+rVV10 single point with independent-particle optics (72 atoms, 50 k-points, 1 k-point for the optics, 86 empty bands): 36 s on 16 vCPUs (AMD EPYC).", "Together these used 73 vCPU-minutes."]}}